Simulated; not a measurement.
{"formula": "AlCrSbO6", "space_group": "P4_2nm", "property": "electric field gradients and quadrupole couplings", "method": {"name": "r²SCAN+U (U = 1 eV on Cr)", "program": "dft", "known_error": "In our tests on 74 crystals, none a known magnet or with a U, 83 quadrupole couplings lay typically 10% from the measured ones, but small ones can be far off, and in four salts with nearly degenerate d orbitals Fe's Mössbauer splittings were mostly 1.6 to 3 times too large."}, "notes": ["The gradients are for atoms at rest. Vzz is the tensor's principal value of largest size. A coupling is the size of eQVzz/h, for the isotope's tabulated quadrupole moment Q (Stone, IAEA, INDC(NDS)-0833, 2021). A site's number counts its element's sites in the structure's order.", "Spin–orbit coupling is left out, which can move the gradients at and beside Sb. In our tests it moved some heavy elements' by next to nothing, and Bi's in Bi₂Se₃ by over half.", "The gradients are those of the magnetic state, whose order, uneven filling of the orbitals or slight distortion can give a site a gradient or an asymmetry that the structure's symmetry forbids. Where it makes a site's atoms differ, the largest is given. An NQR line leaves out the hyperfine field of that order, which would split it.", "The remaining notes are on the crystal's structure and ground state.", "r²SCAN+U can choose the wrong magnetic order, or give one to a crystal that really has none."], "caution": "Some of these results are doubtful; see the notes after them.", "values": {"sites": {"Al": {"Vzz_1e21_V_per_m2": 0.63, "asymmetry": 0.42, "isotope": "27Al", "quadrupole_coupling_size_MHz": 2.22, "highest_NQR_line_MHz": 0.644}, "Cr": {"Vzz_1e21_V_per_m2": -9.89, "asymmetry": 0.29, "isotope": "53Cr", "quadrupole_coupling_size_MHz": 35.9, "highest_NQR_line_MHz": 18.2}, "Sb": {"Vzz_1e21_V_per_m2": 4.27, "asymmetry": 0.41, "Vzz_axis": "at right angles to c", "isotope": "121Sb", "quadrupole_coupling_size_MHz": 56.1, "highest_NQR_line_MHz": 16.3}, "O1": {"Vzz_1e21_V_per_m2": -7.96, "asymmetry": 0.96, "isotope": "17O", "quadrupole_coupling_size_MHz": 4.93, "highest_NQR_line_MHz": 1.31}, "O2": {"Vzz_1e21_V_per_m2": -6.97, "asymmetry": 0.99, "isotope": "17O", "quadrupole_coupling_size_MHz": 4.32, "highest_NQR_line_MHz": 1.14}, "O3": {"Vzz_1e21_V_per_m2": -8.88, "asymmetry": 0.55, "isotope": "17O", "quadrupole_coupling_size_MHz": 5.5, "highest_NQR_line_MHz": 1.57}}}, "structure": {"cell": {"a": 4.482, "c": 8.913}, "sites": [["Al", "2a", 0, 0, 0], ["Cr", "2a", 0, 0, 0.3313], ["Sb", "2a", 0, 0, 0.6642], ["O", "4c", 0.1893, 0.1893, 0.1632], ["O", "4c", 0.1998, 0.1998, 0.8365], ["O", "4c", 0.2001, 0.2001, 0.494]], "relaxed_in": "r²SCAN+U (U = 1 eV on Cr)", "starting_structure": "a calculated one from the Alexandria database"}, "ground_state": {"method": "r²SCAN+U", "program": "dft", "energy_above_hull_meV_per_atom": 21, "magnetic_order": "antiferromagnetic"}, "notes_on_the_results": {"notes": ["By Löwdin's projections, Sb's p orbital along the axis of Vzz holds 0.57 electrons, and the two across it 0.58 each on average. These counts move charge from anions to cations, so they compare only between sites with like neighbours, and to about 0.03 electron. In our tests an imbalance of under 0.2 electron followed the gradient poorly.", "Where the asymmetry is near 1, Vzz's sign and axis say little.", "The remaining notes are on the crystal's structure and ground state.", "The electrons with a U may settle in several states, and this is the lowest that a search found in this cell.", "In our tests on oxides of tetravalent or pentavalent Cr, so narrow a gap in r²SCAN with a U was typically a quarter of HSE06's. So it may be several times too narrow, though the only one that we could set against measurement was too wide."]}, "run_times": {"this_property": ["r²SCAN+U single point with electric field gradients (36 atoms, 144 k-points, spin-polarised): 54 s on 16 vCPUs (AMD EPYC).", "r²SCAN+U single point (36 atoms, 144 k-points, spin-polarised): 47 s on 16 vCPUs (AMD EPYC).", "Together these used 27 vCPU-minutes."]}}